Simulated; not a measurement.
{"formula": "Au4In", "space_group": "P2_1/c", "property": "orbital make-up of the electronic states", "method": {"name": "r²SCAN, with Löwdin's projections of the states", "program": "our DFT code", "known_error": "In our tests on 61 crystals, our DFT code and VASP agreed within 0.05 eV on a centre and 1 point on a share nine times in ten, but another choice of orbitals often changes a share by 10 to 60% of itself, and typically moves a centre by 0.1 eV, or by 0.3 for an early metal's d and 0.7 for a metal's p."}, "notes": ["Our DFT code projects the states on free atoms' orbitals, made orthogonal by Löwdin's method, and our own script averages over energy, so counts and shares are approximate.", "A shell's centre is the mean energy of the middle 80% of its filled states, over all its element's atoms, and its marks are the means around their 10% and 90% points. Its count includes its share of the bonds, so a formally empty shell has one too.", "Energies are from the Fermi level, and states are counted down to −12 eV, or −17 for In 5s and In 5p. A shell may have gaps between its marks, so its centre is a mean and needn't be a level. Weight in a distant band can pull a mark far out, and the centre too.", "Densities of states are of both spins, and are converged to about 5%, except beside narrow peaks and in dips. Those at the Fermi level are averaged over about 0.1 eV, so beside a steep edge they take in its tail.", "These states are calculated without spin–orbit coupling, which would split Au 5d and In 5p."], "caution": "Some of these results are doubtful; see the notes after them.", "values": {"filled_shells": {"Au 5d": {"electrons_per_atom": 9.7, "centre_eV": -4.44, "lower_mark_eV": -6.2, "upper_mark_eV": -2.6}, "In 5s": {"electrons_per_atom": 1.5, "centre_eV": -5.51, "lower_mark_eV": -8.4, "upper_mark_eV": -1.1}, "In 5p": {"electrons_per_atom": 2.1, "centre_eV": -3.83, "lower_mark_eV": -7.1, "upper_mark_eV": -0.5}}, "states_at_the_fermi_level_per_eV_per_atom": 0.27, "mean_states_per_eV_per_atom_in_ranges_from_the_fermi_level": {"−1.5 to 0 eV": 0.29, "−0.3 to 0 eV": 0.28, "0 to 0.3 eV": 0.27, "0 to 1.5 eV": 0.29}, "shares_at_the_fermi_level_percent": {"In 5p": 31, "Au 5d": 22, "In 5s": 7, "the rest": 40}, "states_at_the_fermi_level_per_eV_per_atom_of_its_element": {"Au 5d": 0.076, "In 5s": 0.097, "In 5p": 0.42}}, "structure": {"cell": {"a": 4.086, "b": 5.663, "c": 9.596, "beta": 114.15}, "sites": [["Au", "4e", 0.1542, 0.0658, 0.4003], ["Au", "4e", 0.4858, 0.2151, 0.7324], ["In", "2a", 0, 0, 0]], "relaxed_in": "r²SCAN", "starting_structure": "a calculated one from the Alexandria database"}, "ground_state": {"method": "r²SCAN", "program": "our DFT code", "energy_above_hull_meV_per_atom": 51, "magnetic_order": "none"}, "notes_on_the_results": {"notes": ["Within 1.5 eV of the Fermi level the density of states, per eV and atom and averaged over about 0.1 eV, is highest (0.37) at the lower end of that range. Within 1.5 eV of the Fermi level it is lowest (0.25) at −0.55 eV.", "The rest of the states lies in shells that aren't named, such as most elements' outer s, or in no orbital, as between the atoms. At the Fermi level it is so large that the named shells are a poor description. Most metals' empty p shells aren't projected on, so their neighbours' counts and shares take in part of that weight.", "The remaining notes are on the crystal's structure and ground state.", "Another structure of this formula, one from Alexandria in space group P-1, lies 48 meV per atom below the crystal."]}, "run_times": {"this_property": ["Our DFT code, r²SCAN single point with density of states (10 atoms, 252 k-points, 1,536-point k-mesh for the density of states): 40 s on 16 vCPUs (Intel Xeon)."]}}